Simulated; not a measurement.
{"formula": "LiTi2O4", "space_group": "C2/m", "property": "electric field gradients and quadrupole couplings", "method": {"name": "r²SCAN+U (U = 1.4 eV on Ti)", "program": "dft", "known_error": "In our tests on 74 crystals, none a known magnet or with a U, 83 quadrupole couplings lay typically 10% from the measured ones, but small ones can be far off, and in four salts with nearly degenerate d orbitals Fe's Mössbauer splittings were mostly 1.6 to 3 times too large."}, "notes": ["The gradients are for atoms at rest. Vzz is the tensor's principal value of largest size. A coupling is the size of eQVzz/h, for the isotope's tabulated quadrupole moment Q (Stone, IAEA, INDC(NDS)-0833, 2021). A site's number counts its element's sites in the structure's order.", "The gradients are those of the magnetic state, whose order, uneven filling of the orbitals or slight distortion can give a site a gradient or an asymmetry that the structure's symmetry forbids. Where it makes a site's atoms differ, the largest is given. An NQR line leaves out the hyperfine field of that order, which would split it.", "The remaining notes are on the crystal's structure and ground state.", "r²SCAN+U can choose the wrong magnetic order, or give one to a crystal that really has none.", "A U can give moments to a compound with one d electron that really has none, as it does the metal SrVO₃, and VO₂, whose ions really pair."], "caution": "Some of these results are doubtful; see the notes after them.", "values": {"sites": {"Li": {"Vzz_1e21_V_per_m2": -0.119, "asymmetry": 0.97, "isotope": "7Li", "quadrupole_coupling_size_MHz": 0.115, "highest_NQR_line_MHz": 0.066}, "Ti1": {"Vzz_1e21_V_per_m2": 4.59, "asymmetry": 0.12, "Vzz_axis": "towards a neighbouring O", "isotope": "49Ti", "quadrupole_coupling_size_MHz": 27.4, "highest_NQR_line_MHz": 5.86}, "Ti2": {"Vzz_1e21_V_per_m2": 1.71, "asymmetry": 0.99, "isotope": "49Ti", "quadrupole_coupling_size_MHz": 10.2, "highest_NQR_line_MHz": 1.95}, "O1": {"Vzz_1e21_V_per_m2": -3.18, "asymmetry": 0.43, "isotope": "17O", "quadrupole_coupling_size_MHz": 1.97, "highest_NQR_line_MHz": 0.571}, "O2": {"Vzz_1e21_V_per_m2": 1.51, "asymmetry": 0.81, "isotope": "17O", "quadrupole_coupling_size_MHz": 0.932, "highest_NQR_line_MHz": 0.254}, "O3": {"Vzz_1e21_V_per_m2": 0.9, "asymmetry": 0.02, "isotope": "17O", "quadrupole_coupling_size_MHz": 0.556, "highest_NQR_line_MHz": 0.167}, "O4": {"Vzz_1e21_V_per_m2": 2.03, "asymmetry": 0.26, "isotope": "17O", "quadrupole_coupling_size_MHz": 1.25, "highest_NQR_line_MHz": 0.371}}}, "structure": {"cell": {"a": 12.029, "b": 4.004, "c": 6.531, "beta": 106.14}, "sites": [["Li", "4i", 0.0609, 0, 0.3549], ["Ti", "4i", 0.2877, 0, 0.7138], ["Ti", "4i", 0.3912, 0, 0.2906], ["O", "4i", 0.1118, 0, 0.6736], ["O", "4i", 0.234, 0, 0.3528], ["O", "4i", 0.352, 0, 1.004], ["O", "4i", 0.4423, 0, 0.6419]], "relaxed_in": "r²SCAN+U (U = 1.4 eV on Ti)", "starting_structure": "a calculated one from the Materials Project"}, "ground_state": {"method": "r²SCAN+U", "program": "dft", "energy_above_hull_meV_per_atom": 39, "magnetic_order": "antiferromagnetic"}, "notes_on_the_results": {"notes": ["Where the asymmetry is near 1, Vzz's sign and axis say little.", "The remaining notes are on the crystal's structure and ground state.", "Another structure of this formula, one from the Materials Project in space group Imma, lies 39 meV per atom below the crystal."]}, "run_times": {"this_property": ["r²SCAN+U single point with electric field gradients (28 atoms, 150 k-points, spin-polarised): 50 s on 16 vCPUs (AMD EPYC)."]}}